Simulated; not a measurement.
{"formula": "Mg3CdS4", "space_group": "P-43m", "property": "effective masses", "method": {"name": "r²SCAN without spin–orbit coupling or phonons, as the bare bands' conductivity masses, averaged over each edge's carriers at 300 K", "program": "The DFT code and BoltzTraP2 26.3.1", "known_error": "In our tests against HSE06 with spin–orbit coupling, r²SCAN's mean masses were 8% off for the electrons of 12 semiconductors and 13% off for the holes of nine, which were mostly too light."}, "notes": ["The distance to the next band is the least at one k-point, among the states within 0.1 eV of the edge.", "Spin–orbit coupling splits a degenerate valence top, and in our tests on nine cubic crystals made the holes' density-of-states mass 1.8 times lighter.", "The remaining notes are on the crystal's structure and ground state.", "The gap in r²SCAN is typically 20 to 30% too narrow, by our tests."], "values": {"electron_mass_mₑ": 0.27, "electron_density_of_states_mass_mₑ": 0.26, "effective_density_of_conduction_states_at_300_K_per_cm3": 3.3e+18, "conduction_bottom_at": "Γ", "distance_to_the_next_conduction_band_eV": 0.89, "hole_mass_mₑ": 1.4, "hole_density_of_states_mass_mₑ": 5.1, "effective_density_of_valence_states_at_300_K_per_cm3": 2.9e+20, "valence_top_at": "Γ", "distance_to_the_next_valence_band_eV": 0.0}, "structure": {"cell": {"a": 5.714}, "sites": [["Mg", "3c", 0, 0.5, 0.5], ["Cd", "1a", 0, 0, 0], ["S", "4e", 0.2568, 0.2568, 0.2568]], "relaxed_in": "r²SCAN", "starting_structure": "a calculated one, made by putting other elements into a structure from the Materials Project or the Crystallography Open Database and relaxing it with the learned potential PET-OMat"}, "ground_state": {"method": "r²SCAN", "program": "dft", "energy_above_hull_meV_per_atom": 24, "magnetic_order": "none"}, "notes_on_the_results": {"notes": ["Three bands meet at the valence top."]}, "run_times": {"this_property": ["r²SCAN single point with band energies, 3 runs (8 atoms, 54 k-points): from 5 s (bands at 25 k-points) to 19 s (bands at 105 k-points) on 4 vCPUs, summing to 30 s.", "r²SCAN single point with band energies, 3 runs (8 atoms, 54 k-points): from 8 s (bands at 242 k-points) to 21 s (bands at 320 k-points) on 16 vCPUs, summing to 49 s.", "BoltzTraP2, band interpolation and Boltzmann transport (8 atoms, 4 bands, 368 irreducible k-points): 14 s on 4 vCPUs (Intel Xeon).", "Together these used 16 vCPU-minutes."]}}